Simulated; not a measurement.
{"formula": "Cs3K3CaBr8", "space_group": "R-3m", "property": "effective masses", "method": {"name": "r²SCAN+rVV10 without spin–orbit coupling or phonons, as the bare bands' conductivity masses, averaged over each edge's carriers at 300 K", "program": "The DFT code and BoltzTraP2 26.3.1", "known_error": "We have no test on bands as narrow as its holes', whose masses depend strongly on the functional, and whose real carriers often hop as small polarons, while in our tests the electrons' masses of 12 semiconductors were 8% off HSE06's."}, "notes": ["A carrier's mass is the harmonic mean over directions.", "The distance to the next band is the least at one k-point, among the states within 0.1 eV of the edge.", "Spin–orbit coupling splits a degenerate valence top, and can make the holes' density-of-states mass lighter.", "The remaining notes are on the crystal's structure and ground state.", "The gap of a halide in r²SCAN+rVV10 is typically 25 to 35% too narrow, by our tests."], "values": {"electron_mass_mₑ": 0.44, "electron_masses_by_direction_mₑ": {"in the ab plane": 0.43, "along c": 0.44}, "electron_density_of_states_mass_mₑ": 0.43, "effective_density_of_conduction_states_at_300_K_per_cm3": 7e+18, "conduction_bottom_at": "Γ", "distance_to_the_next_conduction_band_eV": 0.62, "hole_mass_mₑ": 6.6, "hole_masses_by_direction_mₑ": {"in the ab plane": 7.4, "along c": 5.4}, "hole_density_of_states_mass_mₑ": 9.7, "effective_density_of_valence_states_at_300_K_per_cm3": 7.6e+20, "valence_top_at": "Γ", "distance_to_the_next_valence_band_eV": 0.0}, "structure": {"cell": {"a": 9.362, "c": 24.827}, "sites": [["Cs", "9d", 0.5, 0, 0.5], ["K", "9e", 0.5, 0, 0], ["Ca", "3a", 0, 0, 0], ["Br", "6c", 0, 0, 0.2599], ["Br", "18h", 0.1488, 0.8512, 0.0664]], "relaxed_in": "r²SCAN+rVV10", "starting_structure": "a calculated one from the Alexandria database"}, "ground_state": {"method": "r²SCAN+rVV10", "program": "dft", "energy_above_hull_meV_per_atom": 38, "magnetic_order": "none"}, "notes_on_the_results": {"notes": ["Two bands meet at the valence top, to within 5 meV."]}, "run_times": {"this_property": ["r²SCAN+rVV10 single point with band energies, 5 runs (15 atoms, 16 k-points): from 12 s (bands at 16 k-points) to 40 s (bands at 320 k-points) on 16 vCPUs, summing to 1.9 min.", "r²SCAN+rVV10 single point with band energies (15 atoms, 16 k-points, bands at 1 k-point): 14 s on 4 vCPUs (Intel Xeon).", "BoltzTraP2, band interpolation and Boltzmann transport (15 atoms, 15 bands, 203 irreducible k-points): 5 s on 4 vCPUs (AMD EPYC).", "Together these used 31 vCPU-minutes."]}}